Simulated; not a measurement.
{"formula": "SrRu4Ge6", "space_group": "I-42m", "property": "relaxed structure and formation energy", "method": {"name": "r²SCAN", "program": "dft", "known_error": "On alloys and other crystals with few anions or none in our tests, it missed measured formation enthalpies by 0.05 eV per atom and volumes by 1.5% on average. Its competing phases and elements may have used any of our builds. Put on one zero, their energies agreed within 0.13 meV per atom in nine of ten, but about one magnetic run in fifty ended in another state."}, "notes": ["A learned potential took the relaxation's first steps, and DFT finished it. No distortion of lower symmetry was looked for, except any that an order of spins or orbitals brings, so the crystal may be unstable against one.", "The hull is built from a list of measured and predicted phases of these elements, in the same method. Most of those were relaxed by a learned potential and then loosely by DFT, which in a few left the potential's cell as it was.", "In our tests the cohesive energies of 22 transition metals missed by 0.4 eV per atom on average, and a compound carries its elements' errors in proportion.", "A label such as Ge1 counts that element's sites, in the structure's order.", "The formation energy is relative to fcc Sr (ferromagnetic in r²SCAN, unlike the real metal; the moments lower that metal by about 8 meV per Sr atom), hcp Ru and diamond Ge.", "Our list of phases has no other structure of this formula, so none was compared."], "caution": "Some of these results are doubtful; see the notes after them.", "values": {"formation_energy_eV_per_atom": -0.309, "energy_above_hull_meV_per_atom": 106, "cohesive_energy_eV_per_atom": 4.88, "band_gap_eV": 0.0, "states_at_fermi_level_per_eV_per_atom": 0.3, "unenhanced_sommerfeld_coefficient_mJ_per_K2_per_mol_of_atoms": 0.7, "density_g_per_cm3": 7.85, "volume_Å3_per_atom": 17.85, "magnetic_order": "none", "dimensions_of_bonding": 3, "is_polar": false, "nearest_neighbours_Å": {"Ru–Ge": 2.38, "Sr–Ru": 3.21}, "neighbours": {"Sr": "4 Ru at 3.21 Å and 12 Ge (4 at 3.23, 4 at 3.28 and 4 at 3.45 Å)", "Ru": "6 Ge at 2.38 to 2.64 Å, 3 Ru (2 at 2.72 and 1 at 3.07 Å) and 1 Sr at 3.21 Å", "Ge1": "4 Ru at 2.58 Å, 4 Ge at 3.01 Å and 2 Sr at 3.28 Å", "Ge2": "4 Ru (1 at 2.38, 2 at 2.50 and 1 at 2.64 Å), 3 Ge (2 at 3.01 and 1 at 3.41 Å) and 2 Sr at 3.23 and 3.45 Å"}, "lowest_mixture_of_other_formulas": [{"formula": "Ru2Ge3", "space_group": "Pbcn", "share_of_atoms": 0.606, "formation_energy_eV_per_atom": -0.326, "structure_is_from": "the Materials Project"}, {"formula": "SrRu2Ge2", "space_group": "I4/mmm", "share_of_atoms": 0.303, "formation_energy_eV_per_atom": -0.547, "structure_is_from": "the Materials Project"}, {"formula": "SrGe2", "space_group": "P-3m1", "share_of_atoms": 0.091, "formation_energy_eV_per_atom": -0.572, "structure_is_from": "the Materials Project"}], "energy_above_that_mixture_meV_per_atom": 106}, "structure": {"cell": {"a": 6.565, "c": 9.111}, "sites": [["Sr", "2a", 0, 0, 0], ["Ru", "8i", 0.1656, 0.1656, 0.4101], ["Ge", "4c", 0, 0.5, 0], ["Ge", "8i", 0.1834, 0.1834, 0.6992]], "relaxed_in": "r²SCAN", "before_relaxation": {"source": "a calculated one from the Open Quantum Materials Database", "space_group": "I-42m", "cell": {"a": 6.606, "c": 9.257}, "sites": [["Sr", "2a", 0, 0, 0], ["Ru", "8i", 0.1654, 0.1654, 0.4107], ["Ge", "4c", 0, 0.5, 0], ["Ge", "8i", 0.1817, 0.1817, 0.7025]]}}, "notes_on_the_results": {"notes": ["The states at the Fermi level are averaged over about 0.1 eV. Its bands overlap so little that this average may be what gives it most of them, so they and the Sommerfeld coefficient are only rough.", "No lower state came from starting with parallel spins.", "It has no gap, as the valence and conduction bands overlap, by at least 0.08 eV."]}, "run_times": {"relaxation_and_ground_state": ["The learned potential PET-MAD, first guess at the structure, which DFT may not use (11 atoms): 13 s on 4 vCPUs (AMD EPYC).", "r²SCAN single point, 5 runs (11 atoms): from 19 s (192 k-points, light settings) to 47 s (8×8×8 k-mesh) on 4 vCPUs (Intel Xeon), summing to 2.6 min.", "r²SCAN relaxation (11 atoms, 192 k-points, 6 steps): 11 s on 16 vCPUs (Intel Xeon).", "r²SCAN single point with band energies, 2 runs (11 atoms, 6×6×6 k-mesh): 20 s (bands at 106 k-points) and 59 s (bands at 350 k-points) on 16 vCPUs (Intel Xeon).", "r²SCAN single point with band energies, 2 runs (11 atoms, 6×6×6 k-mesh): 24 s (bands at 33 k-points) and 29 s (bands at 15 k-points) on 4 vCPUs (Intel Xeon).", "Together these used 39 vCPU-minutes."]}}